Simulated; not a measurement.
{"formula": "Pd2SI2", "space_group": "I4_1/amd", "property": "orbital make-up of the electronic states", "method": {"name": "r²SCAN+rVV10, with Löwdin's projections of the states", "program": "our DFT code", "known_error": "In our tests on 61 crystals, our DFT code and VASP agreed within 0.05 eV on a centre and 1 point on a share nine times in ten, but another choice of orbitals often changes a share by 10 to 60% of itself, and typically moves a centre by 0.1 eV, or by 0.3 for an early metal's d and 0.7 for a metal's p."}, "notes": ["Our DFT code projects the states on free atoms' orbitals, made orthogonal by Löwdin's method, and our own script averages over energy, so counts and shares are approximate.", "A shell's centre is the mean energy of the middle 80% of its filled states, over all its element's atoms, and its marks are the means around their 10% and 90% points. Its count includes its share of the bonds, so a formally empty shell has one too.", "Energies are from the valence-band top, and states are counted down to −12 eV, or −17 for S 3p and I 5p. A shell may have gaps between its marks, so its centre is a mean and needn't be a level. Weight in a distant band can pull a mark far out, and the centre too.", "The shares of the highest filled and the lowest empty state are means over any states that are degenerate with them. Those within 0.3 eV can differ, since a flatter band nearby can outweigh that state.", "The rest of the states lies in shells that aren't named, such as most elements' outer s, or in no orbital, as between the atoms. Most metals' empty p shells aren't projected on, so their neighbours' counts and shares take in part of that weight.", "These states are calculated without spin–orbit coupling, which would split I 5p."], "caution": "The crystal's structure or ground state is in some doubt; see the notes after the results.", "structure": {"origin_choice": 2, "cell": {"a": 7.252, "c": 11.332}, "sites": [["Pd", "8c", 0, 0, 0], ["S", "4a", 0, 0.75, 0.125], ["I", "8e", 0, 0.25, 0.1685]], "relaxed_in": "r²SCAN+rVV10", "starting_structure": "a calculated one, made by putting other elements into a structure from the Materials Project or the Crystallography Open Database and relaxing it with the learned potential PET-OMat"}, "values": {"filled_shells": {"Pd 4d": {"electrons_per_atom": 9.0, "centre_eV": -2.47, "lower_mark_eV": -5.0, "upper_mark_eV": -0.9}, "S 3p": {"electrons_per_atom": 4.4, "centre_eV": -4.12, "lower_mark_eV": null, "upper_mark_eV": -0.9}, "I 5p": {"electrons_per_atom": 5.1, "centre_eV": -2.52, "lower_mark_eV": -4.6, "upper_mark_eV": -0.7}}, "shares_within_0.3_eV_of_the_valence_band_top_percent": {"I 5p": 68, "Pd 4d": 30, "S 3p": 1, "the rest": 1}, "shares_within_0.3_eV_of_the_conduction_band_bottom_percent": {"Pd 4d": 43, "I 5p": 32, "S 3p": 13, "the rest": 12}, "shares_of_the_highest_filled_state_percent": {"I 5p": 69, "Pd 4d": 29, "S 3p": 1, "the rest": 1}, "shares_of_the_lowest_empty_state_percent": {"Pd 4d": 44, "I 5p": 31, "S 3p": 11, "the rest": 14}}, "ground_state": {"method": "r²SCAN+rVV10", "program": "our DFT code", "energy_above_hull_meV_per_atom": 44, "magnetic_order": "none"}, "notes_on_the_results": {"notes": ["Part of S 3p lies far down, among the s bands, which pull its lower mark down to −6.2 eV, so that isn't given as a value.", "The remaining notes are on the crystal's structure and ground state.", "In our tests on compounds of Rh, Ir, Pd, Pt or Au with oxygen or a halogen, so narrow a gap in r²SCAN+rVV10 was typically 45 to 65% narrower than HSE06's, which may itself be too wide."]}, "run_times": {"this_property": ["Our DFT code, r²SCAN+rVV10 single point with density of states (10 atoms, 5×5×5 k-mesh, 10×10×10 k-mesh for the density of states): 41 s on 16 vCPUs (Intel Xeon)."]}}